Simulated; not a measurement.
{"formula": "Sn(HF2)F3", "space_group": "C2/c", "property": "orbital make-up of the electronic states", "method": {"name": "r²SCAN+rVV10, with Löwdin's projections of the states", "program": "our DFT code", "known_error": "In our tests on 61 crystals, our DFT code and VASP agreed within 0.05 eV on a centre and 1 point on a share nine times in ten, but another choice of orbitals often changes a share by 10 to 60% of itself, and typically moves a centre by 0.1 eV, or by 0.3 for an early metal's d and 0.7 for a metal's p."}, "notes": ["Our DFT code projects the states on free atoms' orbitals, made orthogonal by Löwdin's method, and our own script averages over energy, so counts and shares are approximate.", "A shell's centre is the mean energy of the middle 80% of its filled states, over all its element's atoms, and its marks are the means around their 10% and 90% points. Its count includes its share of the bonds, so a formally empty shell has one too.", "What a shell has below the lowest energy that is counted, as in the 2s bands of N, O and F, is left out, so its count can be short.", "Energies are from the valence-band top, and states are counted down to −12 eV, or −17 for Sn 5s. A shell may have gaps between its marks, so its centre is a mean and needn't be a level. Weight in a distant band can pull a mark far out, and the centre too.", "The shares of the highest filled and the lowest empty state are means over any states that are degenerate with them. Those within 0.3 eV can differ, since a flatter band nearby can outweigh that state.", "The rest of the states lies in shells that aren't named, such as most elements' outer s, or in no orbital, as between the atoms.", "These states are calculated without spin–orbit coupling, which would split Sn 5p.", "The remaining notes are on the crystal's structure and ground state.", "The gap of a halide in r²SCAN+rVV10 is typically 25 to 35% too narrow, by our tests."], "structure": {"cell": {"a": 9.324, "b": 5.517, "c": 7.697, "beta": 121.61}, "sites": [["Sn", "4a", 0, 0, 0], ["H", "4e", 0, 0.3424, 0.25], ["F", "4e", 0, 0.868, 0.25], ["F", "8f", 0.0555, 0.3232, 0.4215], ["F", "8f", 0.2311, 0.0762, 0.1676]], "relaxed_in": "r²SCAN+rVV10", "starting_structure": "a calculated one from the Alexandria database"}, "values": {"filled_shells": {"Sn 5s": {"electrons_per_atom": 0.5, "centre_eV": -5.73, "lower_mark_eV": -6.6, "upper_mark_eV": -3.1}, "Sn 5p": {"electrons_per_atom": 0.7, "centre_eV": -3.3, "lower_mark_eV": -5.4, "upper_mark_eV": -1.2}, "H 1s": {"electrons_per_atom": 0.3, "centre_eV": -6.24, "lower_mark_eV": -6.6, "upper_mark_eV": -4.9}, "F 2p": {"electrons_per_atom": 5.6, "centre_eV": -1.79, "lower_mark_eV": -4.8, "upper_mark_eV": -0.3}}, "shares_within_0.3_eV_of_the_valence_band_top_percent": {"F 2p": 99, "the rest": 1}, "shares_within_0.3_eV_of_the_conduction_band_bottom_percent": {"Sn 5s": 57, "F 2p": 24, "H 1s": 6, "Sn 5p": 2, "the rest": 11}, "shares_of_the_highest_filled_state_percent": {"F 2p": 99, "the rest": 1}, "shares_of_the_lowest_empty_state_percent": {"Sn 5s": 58, "F 2p": 23, "H 1s": 7, "the rest": 12}}, "ground_state": {"method": "r²SCAN+rVV10", "program": "our DFT code", "energy_above_hull_meV_per_atom": 46, "magnetic_order": "none"}, "run_times": {"this_property": ["Our DFT code, r²SCAN+rVV10 single point with density of states (14 atoms, 6×6×6 k-mesh, 13×13×13 k-mesh for the density of states): 51 s on 16 vCPUs (Intel Xeon)."]}}